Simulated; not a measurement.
{"formula": "Y5Si2Bi", "space_group": "I4/mcm", "property": "electric field gradients and quadrupole couplings", "method": {"name": "r²SCAN", "program": "dft", "known_error": "In our tests on 74 crystals, none a known magnet or with a U, 83 quadrupole couplings lay typically 10% from the measured ones, but small ones can be far off, and in four salts with nearly degenerate d orbitals Fe's Mössbauer splittings were mostly 1.6 to 3 times too large."}, "notes": ["The gradients are for atoms at rest. Vzz is the tensor's principal value of largest size. A coupling is the size of eQVzz/h, for the isotope's tabulated quadrupole moment Q (Stone, IAEA, INDC(NDS)-0833, 2021, and for Bi arXiv:2503.19488). A site's number counts its element's sites in the structure's order. The gradients are calculated with harder PAW data than usual, which can change the gradients at elements other than Bi by about a tenth.", "Spin–orbit coupling is left out, which can move the gradients at and beside Bi. In our tests it moved some heavy elements' by next to nothing, and Bi's in Bi₂Se₃ by over half.", "The gradients are those of the magnetic state, whose order, uneven filling of the orbitals or slight distortion can give a site a gradient or an asymmetry that the structure's symmetry forbids. Where it makes a site's atoms differ, the largest is given. An NQR line leaves out the hyperfine field of that order, which would split it."], "caution": "Some of these results are doubtful; see the notes after them.", "values": {"sites": {"Y1": {"Vzz_1e21_V_per_m2": 13.4, "asymmetry": 0.0}, "Y2": {"Vzz_1e21_V_per_m2": -4.49, "asymmetry": 0.58}, "Si": {"Vzz_1e21_V_per_m2": 1.3, "asymmetry": 0.89}, "Bi": {"Vzz_1e21_V_per_m2": 3.92, "asymmetry": 0.0, "Vzz_axis": "along c (towards a neighbouring Y)", "isotope": "209Bi", "quadrupole_coupling_size_MHz": 40.0, "highest_NQR_line_MHz": 6.67}}}, "structure": {"cell": {"a": 7.852, "c": 13.687}, "sites": [["Y", "4c", 0, 0, 0], ["Y", "16l", 0.1562, 0.6562, 0.1383], ["Si", "8h", 0.3522, 0.8522, 0], ["Bi", "4a", 0, 0, 0.25]], "relaxed_in": "r²SCAN", "starting_structure": "a calculated one from the Alexandria database"}, "ground_state": {"method": "r²SCAN", "program": "dft", "energy_above_hull_meV_per_atom": 27, "magnetic_order": "ferromagnetic"}, "notes_on_the_results": {"notes": ["By Löwdin's projections, Bi's p orbital along the axis of Vzz holds 1.28 electrons, and the two across it 1.30 each on average. These counts move charge from anions to cations, so they compare only between sites with like neighbours, and to about 0.03 electron. In our tests an imbalance of under 0.2 electron followed the gradient poorly.", "At Y1, Y2 and Si, a coarser mesh of k-points may change the gradient by up to a quarter, or by 0.04 × 10²¹ V/m² where it is small.", "Where the asymmetry is near 1, Vzz's sign and axis say little.", "The remaining notes are on the crystal's structure and ground state.", "DFT often gives a metal weak moments that the real one lacks, so this one's may not be real."]}, "run_times": {"this_property": ["r²SCAN single point with electric field gradients, 2 runs (16 atoms, spin-polarised, 800 eV cutoff): 93 s (245 k-points) and 2.9 min (432 k-points) on 16 vCPUs (AMD EPYC).", "r²SCAN single point (16 atoms, 245 k-points, spin-polarised): 47 s on 16 vCPUs (AMD EPYC).", "Together these used 83 vCPU-minutes."]}}